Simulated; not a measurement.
{"film": "amorphous Al₂O₃", "guest": "Os", "method": "Plane-wave PAW DFT in our DFT code, at Γ, in fixed periodic cells with one added atom of the guest. Many starts were proposed by a learned potential, and r²SCAN found every structure here, with a cutoff of 330 eV, coarse grids and a held total spin. Energies are single points at those structures, with a free spin and the program's search for lower electronic states, in r²SCAN, r²SCAN+rVV10 and PBEsol at 570 eV, and in HSE06 and DD-PBE0 at 510 eV. (The cutoffs are smooth, and the program's warnings quote their upper ends, 10% higher.) Another method may prefer another site, spin or path than r²SCAN's. DD-PBE0 is PBE0 with 1/ε∞ of exact exchange, here 0.36. A full shell with a wide gap was tested for a magnetic state only in r²SCAN. There is no spin–orbit coupling, and no thermal or zero-point term. A cell's highest filled and lowest empty Kohn–Sham levels are given where they lie at the guest, shifted for its images, which can put them outside the gap.", "cells": "The film is modelled by 6 periodic cells, with no surface, which were chosen from 8 for a low energy and a wide gap. First the learned potential PET-MAD-S 1.6 quenched them from the melt at a median rate of about 60 K/ps, with springs to keep hot anions from pairing. r²SCAN, in an earlier build of our DFT code, then aged each by keeping whichever of over 100 local disturbances lowered it, and r²SCAN+rVV10 relaxed it to zero stress. This record uses 4 of them.", "check_against_measurements": "We found no measured energy of solution or charge level to check these against. Ten ions' bonds in silica, two silicate glasses and As₂Se₃ were a mean of 3.7% from those in X-ray absorption, and mostly too long, which missed our mark of 3%. The measured ions have compensating charges nearby, which these lack, and six are in a glass of another composition.", "known_errors": "Cells scatter by a median 0.14 eV, and in 10 trials another seed's first search moved the stablest energy by a mean of 0.15 eV (each about 6% of a typical one), and at worst by 0.65 eV. In cells four times as large, 9 energies at charge +1 moved by a mean of 0.02 eV (about 1%), 16 at +2 by 0.10 eV (2%), and 10 at higher charges by 0.25 eV (5%), and at worst by 0.53 eV. About a tenth of charged sites have a potential that is centred away from the guest, and can be further off. VASP's r²SCAN, at the same structures, differed from 21 energies of solution by a mean of 0.04 eV (1.5%). A search twice as hard found a site over 0.1 eV lower for 16 of 81 charges, and ended that much higher for 3. Real films have rarer and deeper sites, and other defects, than a few small cells do, and their density may differ.", "film_alone": {"atoms_in_a_cell": {"Al": 44, "O": 66}, "density_g_per_cm3": 3.18, "r²SCAN_permittivity_at_Γ_as_a_median_of_three_cells": {"static": 7.99, "optical": 2.79}, "gap_at_Γ_eV": {"r²SCAN": 4.46, "r²SCAN+rVV10": 4.38, "PBEsol": 3.7, "HSE06": 5.53, "DD-PBE0": 7.41}}, "definitions": "An energy of solution is that of moving one atom from its own crystal (hcp Os, relaxed in each semilocal method on a dense mesh), or from the vacuum, to the lowest site found in a cell. Any electrons go to or from the middle of that method's gap. A real contact sets another Fermi level, and each eV higher adds the charge × 1 eV, so a negative energy needn't mean that the metal dissolves. A charge is the whole cell's, and needn't be the guest's oxidation state. Its images are corrected by Kumagai and Oba's scheme. Charges from −1 to +4 were tried. A learned potential relaxed over 100 starts in a cell, in its voids and its bonds, and at each charge r²SCAN relaxed the lowest few and some others. In cell 1 r²SCAN also started from low sites found there for Pb, Au and Tl. In cell 2 r²SCAN also started from low sites found there for Mn, Zr and Ta. In cell 3 r²SCAN also started from low sites found there for Mo, V and Au. In cell 4 r²SCAN also started from low sites found there for Y, Zr and W. The guest replaces no atom, so a slow reaction with the film could end lower. A charge has values only if r²SCAN leaves no loose electron, hole or spin in the film in at least half of the cells, though the film's own bonds may take up or give a pair of electrons. A level under 0 or over the gap lies in a band. Two of the film's atoms count as bonded up to 0.33 Å over their covalent radii's sum, unless both are Si, Ge, B or P and they share two or more N, O or C neighbours. A bond is listed as broken or made only if their distance also changes by over 0.5 Å, and a metal's contacts with metals, Si or Ge aren't listed.", "stablest_charge_at_mid-gap": {"r²SCAN": "+2", "r²SCAN+rVV10": "+2", "PBEsol": "+2", "HSE06": "+2", "DD-PBE0": "+3"}, "its_mean_energy_of_solution_eV": {"from_its_crystal": {"r²SCAN": 5.08, "r²SCAN+rVV10": 4.95, "PBEsol": 5.01}, "from_the_free_atom": {"r²SCAN": -3.0, "r²SCAN+rVV10": -3.62, "PBEsol": -4.46, "HSE06": -3.18, "DD-PBE0": -3.53}}, "references'_moments_μB": {"the_free_atom": 4.0}, "mean_charge_levels_over_the_valence_edge_eV": {"r²SCAN": {"+4/+3": 0.82, "+3/+2": 1.83, "+2/+1": 2.29, "+1/0": 2.67, "0/−1": 3.2}, "r²SCAN+rVV10": {"+4/+3": 0.81, "+3/+2": 1.82, "+2/+1": 2.3, "+1/0": 2.66, "0/−1": 3.19}, "PBEsol": {"+4/+3": 0.64, "+3/+2": 1.47, "+2/+1": 2.0, "+1/0": 2.26, "0/−1": 2.88}, "HSE06": {"+4/+3": 1.58, "+3/+2": 2.69, "+2/+1": 3.12, "+1/0": 3.62, "0/−1": 4.09}, "DD-PBE0": {"+4/+3": 2.61, "+3/+2": 3.82, "+2/+1": 4.24, "+1/0": 4.85, "0/−1": 5.24}}, "methods_agree_on": {"the_stablest_charge": false, "the_sign_from_its_crystal": true, "the_sign_from_the_free_atom": true}, "by_charge": {"−1": {"mean_from_its_crystal_eV": {"r²SCAN": 6.55, "r²SCAN+rVV10": 6.52, "PBEsol": 6.59}, "mean_from_the_free_atom_eV": {"r²SCAN": -1.54, "r²SCAN+rVV10": -2.04, "PBEsol": -2.87, "HSE06": -0.65, "DD-PBE0": -0.19}, "r²SCAN_lowest_sites": {"cell 1": {"from_its_crystal_eV": 7.36, "charge_correction_in_that_eV": 0.17, "film's_bonds_changed": {"broken": {"Al–O": 1}, "made": {"Al–O": 2}}, "neighbours_Å": "O 2.10, O 2.25, O 2.42, Al 2.47, Al 2.48, Al 2.61", "guest's_Bader_charge_e": -0.98, "cell's_moment_μB": 1.0, "guest's_Hirshfeld_moment_μB": 0.74, "highest_filled_level": {"over_the_film's_valence_edge_eV": 2.55, "share_on_the_guest": 0.68}, "lowest_empty_level": {"over_the_film's_valence_edge_eV": 4.18, "share_on_the_guest": 0.62}, "atoms_within_3.6_Å_of_the_guest_xyz": "O 1.77 -0.51 -1.02; O -1.75 0.97 1.03; O -1.83 0.64 -1.44; Al -1.23 2.09 -0.47; Al 0.98 1.62 1.61; Al 0.17 -1.93 1.75; Al 1.55 1.26 -1.76; Al 2.66 -0.63 0.63; Al -2.61 -0.57 1.23; O 2.02 0.13 2.20; O -0.09 2.97 0.55; O -0.15 2.15 -2.15; O 1.92 -2.22 1.03; Al -0.93 0.46 -2.98; O -1.61 -1.58 2.27; O 0.80 0.04 -3.15; Al 1.27 -1.72 -2.46; O -2.75 -1.76 -0.16; O -0.29 -3.32 0.74; O -1.52 -1.35 -2.77; Al -2.95 -0.74 -1.68; O -0.13 1.94 2.96"}, "cell 2": {"from_its_crystal_eV": 6.34, "charge_correction_in_that_eV": 0.15, "film's_bonds_changed": {"broken": {"Al–O": 10}, "made": {"Al–O": 8}}, "neighbours_Å": "O 2.02, O 2.11, O 2.15, Al 2.46, Al 2.49", "guest's_Bader_charge_e": -0.91, "cell's_moment_μB": 1.0, "guest's_Hirshfeld_moment_μB": 0.72, "highest_filled_level": {"over_the_film's_valence_edge_eV": 2.74, "share_on_the_guest": 0.57}, "lowest_empty_level": {"over_the_film's_valence_edge_eV": 4.47, "share_on_the_guest": 0.52}, "atoms_within_3.6_Å_of_the_guest_xyz": "O -0.06 -1.46 -1.40; O -0.22 1.98 0.72; O 1.76 1.13 -0.47; Al 0.02 -1.44 1.99; Al -2.28 0.99 0.15; Al 0.10 1.20 2.35; Al 0.68 -2.71 -0.43; O -2.09 1.04 -1.89; Al 1.80 2.50 0.65; O -2.47 0.77 1.96; Al 3.13 0.27 -1.09; Al -0.19 -1.15 -3.12; O 0.36 -0.26 3.34; O 1.77 1.83 2.34; O -3.46 -0.30 -0.27; O 2.32 -2.60 0.16; Al -2.95 -0.56 -1.99"}, "cell 3": {"from_its_crystal_eV": 6.48, "charge_correction_in_that_eV": 0.17, "film's_bonds_changed": {"broken": {"Al–O": 21}, "made": {"Al–O": 22}}, "neighbours_Å": "O 2.11, O 2.30, O 2.34, O 2.35, Al 2.38, Al 2.44, O 2.69", "guest's_Bader_charge_e": -0.84, "cell's_moment_μB": 1.0, "guest's_Hirshfeld_moment_μB": 0.78, "highest_filled_level": {"over_the_film's_valence_edge_eV": 2.96, "share_on_the_guest": 0.71}, "lowest_empty_level": {"over_the_film's_valence_edge_eV": 4.47, "share_on_the_guest": 0.56}}, "cell 4": {"from_its_crystal_eV": 6.01, "charge_correction_in_that_eV": 0.29, "film's_bonds_changed": {"broken": {"Al–O": 3}, "made": {"Al–O": 3}}, "neighbours_Å": "O 1.97, O 2.13, Al 2.36, Al 2.45", "guest's_Bader_charge_e": -0.85, "cell's_moment_μB": 1.0, "guest's_Hirshfeld_moment_μB": 0.84, "highest_filled_level": {"over_the_film's_valence_edge_eV": 2.62, "share_on_the_guest": 0.7}, "lowest_empty_level": {"over_the_film's_valence_edge_eV": 4.04, "share_on_the_guest": 0.71}, "atoms_within_3.6_Å_of_the_guest_xyz": "O 0.31 1.93 0.22; O -0.02 -2.12 -0.20; Al -2.34 0.31 -0.06; Al -0.24 -1.12 -2.17; Al -0.17 2.30 -1.45; O 1.94 -0.67 -2.23; O 2.64 -1.47 0.62; Al 1.38 -2.74 0.72; O 3.13 0.84 -0.65; Al -1.57 -2.96 -0.60; O -3.12 -1.38 0.17; O -1.87 -1.99 -2.07; O -1.76 -1.71 2.42; O -2.97 0.35 -1.74; O 0.94 1.89 -2.78; Al 0.73 3.16 1.38; Al 2.45 1.14 -2.30; O -3.04 1.76 0.72"}}}, "0": {"mean_from_its_crystal_eV": {"r²SCAN": 5.58, "r²SCAN+rVV10": 5.52, "PBEsol": 5.57}, "mean_from_the_free_atom_eV": {"r²SCAN": -2.5, "r²SCAN+rVV10": -3.04, "PBEsol": -3.89, "HSE06": -1.97, "DD-PBE0": -1.73}, "r²SCAN_lowest_sites": {"cell 1": {"from_its_crystal_eV": 6.14, "film's_bonds_changed": {"made": {"Al–O": 1}}, "neighbours_Å": "O 2.03, O 2.15, O 2.25, Al 2.47, Al 2.55, Al 3.00", "guest's_Bader_charge_e": -0.31, "cell's_moment_μB": 0, "highest_filled_level": {"over_the_film's_valence_edge_eV": 2.23, "share_on_the_guest": 0.73}, "lowest_empty_level": {"over_the_film's_valence_edge_eV": 4.31, "share_on_the_guest": 0.46}, "atoms_within_3.6_Å_of_the_guest_xyz": "O 1.56 1.30 0.11; O -1.60 1.11 -0.90; O 1.61 -1.22 0.99; Al 0.01 -1.26 2.13; Al 1.03 -1.18 -2.01; O -2.65 -1.08 0.19; O 0.89 0.74 -2.63; Al 2.68 0.30 1.09; Al -1.31 2.64 0.02; Al -0.89 1.16 -2.59; Al -2.56 0.17 1.56; Al 1.54 2.16 -1.44; O -1.90 1.79 1.52; O -1.58 -0.64 -2.50; O -0.35 -2.74 1.23; O 0.72 -2.83 -1.18; Al -2.94 -0.07 -1.33; O -1.67 -0.84 2.70; O -0.20 2.80 -1.77; Al 1.04 2.39 2.05; O 1.90 0.88 2.63; Al -1.96 -2.73 0.61; O 0.06 3.36 0.84; Al 1.45 -3.13 0.59"}, "cell 2": {"from_its_crystal_eV": 5.55, "film's_bonds_changed": {"broken": {"Al–O": 9}, "made": {"Al–O": 8}}, "neighbours_Å": "O 1.94, O 1.98, O 2.17, Al 2.52, Al 2.61", "guest's_Bader_charge_e": -0.38, "cell's_moment_μB": 0, "highest_filled_level": {"over_the_film's_valence_edge_eV": 1.73, "share_on_the_guest": 0.68}, "lowest_empty_level": {"over_the_film's_valence_edge_eV": 3.29, "share_on_the_guest": 0.57}, "atoms_within_3.6_Å_of_the_guest_xyz": "O -0.28 -1.47 -1.24; O 1.58 1.16 -0.21; O -0.48 1.97 0.79; Al -0.06 -1.43 2.08; Al -2.34 1.13 0.23; Al -0.16 1.26 2.47; Al 0.60 -2.71 -0.32; O -2.22 1.12 -1.74; Al 3.00 0.33 -0.91; Al -0.36 -1.10 -2.99; Al 1.63 2.64 0.85; O -2.37 0.77 2.07; O 2.22 -2.54 0.29; O 0.20 -0.22 3.38; O 1.54 1.88 2.47; O -3.52 -0.22 -0.11; O 2.84 -1.25 -1.76"}, "cell 3": {"from_its_crystal_eV": 5.12, "film's_bonds_changed": {"broken": {"Al–O": 20}, "made": {"Al–O": 24}}, "neighbours_Å": "O 2.11, O 2.18, O 2.28, O 2.35, O 2.36, Al 2.39", "guest's_Bader_charge_e": -0.2, "cell's_moment_μB": 0, "highest_filled_level": {"over_the_film's_valence_edge_eV": 2.76, "share_on_the_guest": 0.74}, "atoms_within_3.6_Å_of_the_guest_xyz": "O -1.29 -0.99 -1.34; O -1.54 -0.93 1.23; O 1.22 -1.92 0.17; O 1.72 0.30 -1.57; O 1.48 0.33 1.81; Al -0.90 2.12 0.63; Al -2.56 -0.18 -0.41; Al 1.69 -1.81 -1.57; Al 2.25 -1.21 1.47; O -1.24 1.83 2.38; Al 1.66 2.13 -1.82; Al -2.22 0.27 2.46; O -3.27 0.85 0.97; Al -1.11 -1.71 -2.94; Al -1.74 -2.65 1.69"}, "cell 4": {"from_its_crystal_eV": 5.51, "film's_bonds_changed": {"broken": {"Al–O": 3}, "made": {"Al–O": 3}}, "neighbours_Å": "O 1.93, O 2.04, Al 2.44, Al 2.58", "guest's_Bader_charge_e": -0.22, "cell's_moment_μB": 2.0, "guest's_Hirshfeld_moment_μB": 1.63, "highest_filled_level": {"over_the_film's_valence_edge_eV": 1.43, "share_on_the_guest": 0.78}, "lowest_empty_level": {"over_the_film's_valence_edge_eV": 2.8, "share_on_the_guest": 0.72}, "atoms_within_3.6_Å_of_the_guest_xyz": "O 0.26 1.91 0.04; O 0.08 -2.02 -0.20; Al -2.40 0.39 -0.07; Al -0.08 -1.11 -2.33; Al -0.14 2.49 -1.61; O 1.90 -0.61 -2.34; O 2.71 -1.39 0.52; Al 1.53 -2.71 0.67; O -1.74 -1.86 -2.06; O -1.71 -1.62 2.29; Al -1.46 -2.91 -0.66; O 3.15 0.90 -0.77; O -3.16 -1.27 0.11; O -2.89 0.45 -1.80; Al 0.73 3.19 1.22; O 0.96 1.95 -2.87"}}}, "+1": {"mean_from_its_crystal_eV": {"r²SCAN": 5.14, "r²SCAN+rVV10": 5.06, "PBEsol": 5.16}, "mean_from_the_free_atom_eV": {"r²SCAN": -2.95, "r²SCAN+rVV10": -3.51, "PBEsol": -4.3, "HSE06": -2.82, "DD-PBE0": -2.87}, "r²SCAN_lowest_sites": {"cell 1": {"from_its_crystal_eV": 5.35, "charge_correction_in_that_eV": 0.2, "film's_bonds_changed": {"broken": {"Al–O": 1}}, "neighbours_Å": "O 2.02, O 2.02, O 2.12, O 2.21, Al 2.40", "guest's_Bader_charge_e": 0.39, "cell's_moment_μB": 1.0, "guest's_Hirshfeld_moment_μB": 0.79, "highest_filled_level": {"over_the_film's_valence_edge_eV": 2.04, "share_on_the_guest": 0.7}, "lowest_empty_level": {"over_the_film's_valence_edge_eV": 3.17, "share_on_the_guest": 0.71}, "atoms_within_3.6_Å_of_the_guest_xyz": "O 1.91 -0.48 -0.45; O -1.82 0.49 0.74; O 1.00 1.85 0.26; O -0.51 -2.09 -0.51; Al 0.09 -0.38 2.37; Al 1.38 -2.19 -0.61; Al 2.58 0.97 0.37; O -1.24 2.34 -1.16; Al 0.55 2.58 -1.31; O 0.55 1.35 -2.58; O -2.16 -0.10 -2.12; Al -1.82 -1.89 -1.71; Al -2.14 2.21 0.64; O -0.84 -2.04 2.40; O 0.68 1.49 2.88; Al -0.59 -3.12 1.01; O 1.31 -2.91 0.98; Al -1.23 1.25 -2.88; Al -3.32 -0.38 0.52; O 1.74 -0.90 2.85; Al 0.69 3.00 1.82"}, "cell 2": {"from_its_crystal_eV": 5.02, "charge_correction_in_that_eV": 0.16, "film's_bonds_changed": {"broken": {"Al–O": 6}, "made": {"Al–O": 4}}, "neighbours_Å": "O 2.10, O 2.12, O 2.17, O 2.20, O 2.34, Al 2.54", "guest's_Bader_charge_e": 0.39, "cell's_moment_μB": 1.0, "guest's_Hirshfeld_moment_μB": 0.71, "highest_filled_level": {"over_the_film's_valence_edge_eV": 2.28, "share_on_the_guest": 0.73}, "lowest_empty_level": {"over_the_film's_valence_edge_eV": 3.6, "share_on_the_guest": 0.49}, "atoms_within_3.6_Å_of_the_guest_xyz": "O 1.02 1.48 -1.08; O 1.72 -1.03 0.67; O -1.48 -1.00 1.23; O -1.83 0.82 -0.92; O 0.67 1.57 1.61; Al 1.06 -0.46 -2.26; Al -0.55 1.70 -1.87; Al -2.73 0.18 0.60; Al 0.95 -2.53 1.06; O -0.40 -3.06 0.02; Al -0.82 1.68 2.48; O 2.78 -0.03 -1.64; O -0.24 0.50 -3.19; O -2.35 1.67 1.54; O 0.93 -2.28 -2.25; Al -2.59 -0.43 -2.06; Al -2.14 -2.58 0.35; Al 3.31 -0.64 0.08; Al 2.30 2.06 1.46; Al -1.20 -1.33 2.94; O -3.10 -1.38 -0.65; O 0.31 -2.32 2.71"}, "cell 3": {"from_its_crystal_eV": 4.56, "charge_correction_in_that_eV": 0.15, "film's_bonds_changed": {"broken": {"Al–O": 22}, "made": {"Al–O": 24}}, "neighbours_Å": "O 2.03, O 2.18, O 2.21, O 2.24, O 2.34, Al 2.42", "guest's_Bader_charge_e": 0.36, "cell's_moment_μB": 1.0, "guest's_Hirshfeld_moment_μB": 0.84, "highest_filled_level": {"over_the_film's_valence_edge_eV": 1.4, "share_on_the_guest": 0.7}, "lowest_empty_level": {"over_the_film's_valence_edge_eV": 2.81, "share_on_the_guest": 0.73}}, "cell 4": {"from_its_crystal_eV": 5.63, "charge_correction_in_that_eV": 0.17, "film's_bonds_changed": {"broken": {"Al–O": 2}}, "neighbours_Å": "O 2.06, O 2.08, O 2.10, O 2.13, Al 2.52", "guest's_Bader_charge_e": 0.38, "cell's_moment_μB": 1.0, "guest's_Hirshfeld_moment_μB": 0.8, "highest_filled_level": {"over_the_film's_valence_edge_eV": 2.12, "share_on_the_guest": 0.71}, "lowest_empty_level": {"over_the_film's_valence_edge_eV": 3.21, "share_on_the_guest": 0.69}}}}, "+2": {"mean_from_its_crystal_eV": {"r²SCAN": 5.08, "r²SCAN+rVV10": 4.95, "PBEsol": 5.01}, "mean_from_the_free_atom_eV": {"r²SCAN": -3.0, "r²SCAN+rVV10": -3.62, "PBEsol": -4.46, "HSE06": -3.18, "DD-PBE0": -3.41}, "r²SCAN_lowest_sites": {"cell 1": {"from_its_crystal_eV": 5.71, "charge_correction_in_that_eV": 0.87, "film's_bonds_changed": {"broken": {"Al–O": 1}}, "neighbours_Å": "O 1.94, O 1.96, O 2.06, O 2.11, Al 2.45", "guest's_Bader_charge_e": 0.94, "cell's_moment_μB": 2.0, "guest's_Hirshfeld_moment_μB": 1.53, "highest_filled_level": {"over_the_film's_valence_edge_eV": 0.45, "share_on_the_guest": 0.72}, "lowest_empty_level": {"over_the_film's_valence_edge_eV": 1.8, "share_on_the_guest": 0.69}, "atoms_within_3.6_Å_of_the_guest_xyz": "O -1.74 0.49 0.70; O 1.84 -0.50 -0.43; O 1.03 1.77 0.21; O -0.41 -2.00 -0.52; Al 0.16 -0.41 2.41; Al 1.49 -2.25 -0.64; Al 2.65 0.95 0.35; O -1.18 2.32 -1.18; Al 0.60 2.58 -1.35; O -2.08 -0.11 -2.13; O 0.62 1.34 -2.60; Al -1.75 -1.91 -1.75; Al -2.10 2.23 0.61; O -0.77 -2.03 2.36; O 0.76 1.44 2.83; Al -0.51 -3.14 1.00; Al -3.28 -0.39 0.50; O 1.36 -2.93 0.96; Al -1.16 1.24 -2.91; O 1.82 -0.93 2.81; Al 0.74 2.98 1.81"}, "cell 2": {"from_its_crystal_eV": 5.01, "charge_correction_in_that_eV": 0.78, "film's_bonds_changed": {"broken": {"Al–O": 6}, "made": {"Al–O": 4}}, "neighbours_Å": "O 2.05, O 2.06, O 2.09, O 2.17, O 2.25, Al 2.69", "guest's_Bader_charge_e": 0.98, "cell's_moment_μB": 2.0, "guest's_Hirshfeld_moment_μB": 1.51, "highest_filled_level": {"over_the_film's_valence_edge_eV": 0.87, "share_on_the_guest": 0.68}, "lowest_empty_level": {"over_the_film's_valence_edge_eV": 2.21, "share_on_the_guest": 0.73}, "atoms_within_3.6_Å_of_the_guest_xyz": "O 1.63 -1.10 0.57; O 0.96 1.42 -1.14; O -1.72 0.72 -0.95; O -1.49 -1.01 1.20; O 0.65 1.49 1.56; Al -0.58 1.70 -2.00; Al 1.13 -0.47 -2.40; Al -2.79 0.13 0.58; Al 0.92 -2.62 1.06; O -0.43 -3.04 -0.02; Al -0.84 1.65 2.47; O -2.34 1.63 1.48; O 2.77 -0.04 -1.66; O -0.23 0.45 -3.23; O 0.91 -2.27 -2.28; Al 3.28 -0.67 0.06; Al 2.29 2.04 1.46; Al -2.62 -0.48 -2.10; Al -2.17 -2.60 0.33; Al -1.24 -1.36 2.92; O -3.12 -1.38 -0.66; O 0.28 -2.36 2.69"}, "cell 3": {"from_its_crystal_eV": 4.0, "charge_correction_in_that_eV": 0.42, "film's_bonds_changed": {"broken": {"Al–O": 16}, "made": {"Al–O": 20}}, "neighbours_Å": "O 2.08, O 2.09, O 2.11, O 2.13, O 2.18, O 2.35", "guest's_Bader_charge_e": 0.99, "cell's_moment_μB": 0, "highest_filled_level": {"over_the_film's_valence_edge_eV": 1.82, "share_on_the_guest": 0.69}, "atoms_within_3.6_Å_of_the_guest_xyz": "O -0.05 1.94 -0.73; O 1.29 -0.64 -1.52; O -1.26 -0.34 -1.65; O 1.59 0.01 1.43; O 0.28 -2.11 0.48; O -1.14 1.25 1.64; Al -2.54 -0.84 -0.63; Al 0.09 2.66 1.29; Al 1.36 -1.70 2.03; Al -0.05 -0.79 -2.91; Al 1.01 -2.62 -1.11; O -0.44 -1.46 2.77; Al 3.14 0.47 0.71; Al -0.77 0.22 3.18; Al -1.48 -2.45 1.64; Al 1.63 2.69 -1.13; O 3.00 1.36 -0.89; Al -0.70 2.37 -2.35; O 1.72 2.96 0.63; Al -2.90 1.66 1.05; O -2.60 -2.35 0.27; O -3.54 0.54 -0.15"}, "cell 4": {"from_its_crystal_eV": 5.61, "charge_correction_in_that_eV": 0.75, "film's_bonds_changed": {"broken": {"Al–O": 2}, "made": {"Al–O": 1}}, "neighbours_Å": "O 2.02, O 2.03, O 2.04, O 2.04, Al 2.64", "guest's_Bader_charge_e": 0.94, "cell's_moment_μB": 2.0, "guest's_Hirshfeld_moment_μB": 1.57, "highest_filled_level": {"over_the_film's_valence_edge_eV": 1.05, "share_on_the_guest": 0.69}, "lowest_empty_level": {"over_the_film's_valence_edge_eV": 2.16, "share_on_the_guest": 0.72}, "atoms_within_3.6_Å_of_the_guest_xyz": "O 0.78 0.91 1.62; O 1.68 -0.31 -1.09; O -1.25 -0.60 1.50; O -0.75 -0.24 -1.89; Al 1.48 -1.99 0.90; Al 0.04 -0.16 2.88; Al 0.91 -0.62 -2.72; Al -2.79 0.16 1.08; Al 2.39 1.24 -1.56; O 1.76 2.52 -0.52; O 0.02 -3.10 0.47; Al -2.55 -0.22 -1.84; O 2.75 -0.82 1.36; O 0.43 -1.94 2.61; Al 1.27 2.77 1.27; O -0.62 3.37 -0.14; O -2.70 1.89 1.08; O -3.39 -0.66 -0.34; Al -1.17 -2.72 1.91; O -2.70 1.70 -1.56"}}}, "+3": {"mean_from_its_crystal_eV": {"r²SCAN": 5.48, "r²SCAN+rVV10": 5.32, "PBEsol": 5.39}, "mean_from_the_free_atom_eV": {"r²SCAN": -2.61, "r²SCAN+rVV10": -3.25, "PBEsol": -4.08, "HSE06": -3.09, "DD-PBE0": -3.53}, "r²SCAN_lowest_sites": {"cell 1": {"from_its_crystal_eV": 5.77, "charge_correction_in_that_eV": 1.39, "film's_bonds_changed": {"broken": {"Al–O": 8}, "made": {"Al–O": 6}}, "neighbours_Å": "O 1.98, O 2.09, O 2.10, O 2.14, O 2.15", "guest's_Bader_charge_e": 1.49, "cell's_moment_μB": 1.0, "guest's_Hirshfeld_moment_μB": 0.79, "highest_filled_level": {"over_the_film's_valence_edge_eV": 0.77, "share_on_the_guest": 0.71}, "lowest_empty_level": {"over_the_film's_valence_edge_eV": 1.97, "share_on_the_guest": 0.7}, "atoms_within_3.6_Å_of_the_guest_xyz": "O -0.68 -0.66 -1.74; O 0.88 1.21 -1.47; O -1.55 1.29 -0.60; O 1.63 -1.26 0.55; O -1.33 -0.15 1.68; Al -0.81 1.21 -2.23; Al -2.69 0.94 0.68; Al -2.14 -1.84 1.00; O 1.95 2.18 0.95; Al 1.47 2.70 -0.67; Al 1.11 -2.80 1.21; O -0.66 -2.90 1.43; O 2.46 -0.78 -2.13; Al -2.01 -1.80 -2.02; O -3.30 -0.75 0.27; O -1.94 -2.78 -0.56; Al 3.16 -1.34 -0.54; O -0.05 3.53 -0.28"}, "cell 2": {"from_its_crystal_eV": 5.74, "charge_correction_in_that_eV": 1.54, "film's_bonds_changed": {"broken": {"Al–O": 8}, "made": {"Al–O": 10}}, "neighbours_Å": "O 1.92, O 1.95, O 2.05, O 2.06, O 2.67", "guest's_Bader_charge_e": 1.56, "cell's_moment_μB": 3.0, "guest's_Hirshfeld_moment_μB": 2.27, "highest_filled_level": {"over_the_film's_valence_edge_eV": -0.02, "share_on_the_guest": 0.67}, "lowest_empty_level": {"over_the_film's_valence_edge_eV": 1.43, "share_on_the_guest": 0.7}, "atoms_within_3.6_Å_of_the_guest_xyz": "O 0.07 -0.56 1.84; O 0.84 -1.52 -0.89; O -0.08 0.47 -2.00; O -0.15 2.05 0.04; O -2.52 0.57 -0.68; Al 1.23 -0.60 -2.52; Al 1.63 2.38 0.45; Al -0.01 2.42 -1.78; Al -1.92 0.35 -2.37; Al 0.22 -3.11 -0.43; O 2.98 1.17 0.20; O 1.34 2.05 2.18; O -1.25 -3.05 0.54; O 1.79 2.44 -1.57; Al 0.38 1.01 3.26; Al 0.97 -1.72 2.88"}, "cell 3": {"from_its_crystal_eV": 4.29, "charge_correction_in_that_eV": 1.3, "film's_bonds_changed": {"broken": {"Al–O": 17}, "made": {"Al–O": 19}}, "neighbours_Å": "O 2.02, O 2.02, O 2.05, O 2.06, O 2.08, O 2.41", "guest's_Bader_charge_e": 1.52, "cell's_moment_μB": 1.0, "guest's_Hirshfeld_moment_μB": 0.77, "highest_filled_level": {"over_the_film's_valence_edge_eV": 0.81, "share_on_the_guest": 0.71}, "lowest_empty_level": {"over_the_film's_valence_edge_eV": 1.91, "share_on_the_guest": 0.68}}, "cell 4": {"from_its_crystal_eV": 6.12, "charge_correction_in_that_eV": 1.7, "film's_bonds_changed": {"broken": {"Al–O": 14}, "made": {"Al–O": 14}}, "neighbours_Å": "O 1.98, O 2.00, O 2.01, O 2.06, O 2.50", "guest's_Bader_charge_e": 1.62, "cell's_moment_μB": 3.0, "guest's_Hirshfeld_moment_μB": 2.36, "highest_filled_level": {"over_the_film's_valence_edge_eV": 0.07, "share_on_the_guest": 0.67}, "lowest_empty_level": {"over_the_film's_valence_edge_eV": 1.38, "share_on_the_guest": 0.69}, "atoms_within_3.6_Å_of_the_guest_xyz": "O -0.89 0.30 1.75; O -0.28 -1.92 0.48; O 1.35 -0.43 -1.43; O -0.01 2.06 0.04; O 1.58 -0.75 1.79; Al -1.06 2.06 1.52; Al 2.76 0.66 -1.09; Al 0.06 -0.67 2.99; Al 1.30 -2.45 1.33; Al 1.06 -1.69 -2.68; O -2.06 0.67 -2.56; Al 1.29 3.30 -0.26; Al 3.08 0.08 1.83; Al -1.31 -2.94 1.62"}}}, "+4": {"mean_from_its_crystal_eV": {"r²SCAN": 6.89, "r²SCAN+rVV10": 6.7, "PBEsol": 6.6}, "mean_from_the_free_atom_eV": {"r²SCAN+rVV10": -1.86, "PBEsol": -2.87, "HSE06": -1.91, "DD-PBE0": -2.43}, "r²SCAN_lowest_sites": {"cell 1": {"from_its_crystal_eV": 7.4, "charge_correction_in_that_eV": 2.76, "film's_bonds_changed": {"broken": {"Al–O": 11}, "made": {"Al–O": 8}}, "neighbours_Å": "O 1.81, O 2.03, O 2.04, O 2.13, O 2.27", "guest's_Bader_charge_e": 1.87, "cell's_moment_μB": 2.0, "guest's_Hirshfeld_moment_μB": 1.39, "highest_filled_level": {"over_the_film's_valence_edge_eV": -0.36, "share_on_the_guest": 0.68}, "lowest_empty_level": {"over_the_film's_valence_edge_eV": 0.9, "share_on_the_guest": 0.65}, "atoms_within_3.6_Å_of_the_guest_xyz": "O -0.71 -1.25 -1.11; O 0.84 1.16 -1.44; O -1.57 1.10 -0.68; O 1.57 -1.32 0.58; O -1.49 -0.29 1.68; O 1.68 1.93 0.98; Al -0.79 1.42 -2.23; Al -2.72 0.76 0.64; Al -2.27 -2.00 1.06; Al 1.52 2.81 -0.60; O 2.33 -0.90 -2.11; Al 1.03 -2.88 1.23; O -0.16 3.38 -0.24; O -0.74 -2.98 1.47; O -3.29 -0.96 0.00; Al 3.06 -1.46 -0.55; Al -2.38 -1.94 -1.69"}, "cell 2": {"from_its_crystal_eV": 7.07, "charge_correction_in_that_eV": 2.83, "film's_bonds_changed": {"broken": {"Al–O": 6}, "made": {"Al–O": 5}}, "neighbours_Å": "O 1.84, O 1.96, O 1.97, O 2.09, O 2.25, O 2.27", "guest's_Bader_charge_e": 1.85, "cell's_moment_μB": 0.0, "guest's_Hirshfeld_moment_μB": 0.02, "highest_filled_level": {"over_the_film's_valence_edge_eV": -0.28, "share_on_the_guest": 0.64}, "lowest_empty_level": {"over_the_film's_valence_edge_eV": 1.05, "share_on_the_guest": 0.56}, "atoms_within_3.6_Å_of_the_guest_xyz": "O 1.01 -1.37 -0.71; O -0.62 -0.03 1.86; O -1.86 -0.39 -0.51; O 0.47 1.91 0.70; O -0.05 0.26 -2.24; O 1.91 -0.10 1.22; Al 0.88 0.92 2.31; Al -1.82 0.07 -2.31; Al 2.17 -1.93 0.73; Al 0.96 -1.13 -2.71; Al -2.34 -2.08 -0.06; O 1.43 2.30 -1.79; Al 1.92 2.78 -0.07; Al -1.63 -1.21 2.93; Al 0.04 2.09 -2.91; O -1.96 -2.56 1.59"}, "cell 3": {"from_its_crystal_eV": 5.4, "charge_correction_in_that_eV": 2.41, "film's_bonds_changed": {"broken": {"Al–O": 17}, "made": {"Al–O": 17}}, "neighbours_Å": "O 1.91, O 1.97, O 2.01, O 2.02, O 2.04, O 2.45", "guest's_Bader_charge_e": 1.95, "cell's_moment_μB": 2.0, "guest's_Hirshfeld_moment_μB": 1.44, "highest_filled_level": {"over_the_film's_valence_edge_eV": -0.59, "share_on_the_guest": 0.5}, "lowest_empty_level": {"over_the_film's_valence_edge_eV": 0.79, "share_on_the_guest": 0.68}, "atoms_within_3.6_Å_of_the_guest_xyz": "O -0.03 1.85 -0.47; O 1.15 -0.43 -1.54; O -1.32 -0.48 -1.44; O 0.34 -1.95 0.41; O 1.46 0.15 1.41; O -1.31 1.28 1.63; Al 1.25 -1.57 2.12; O -0.67 -1.24 2.56; Al -0.16 -0.77 -2.85; Al -2.78 -0.90 -0.61; Al -0.03 2.73 1.29; Al 0.88 -2.74 -1.08; Al 3.06 0.55 0.73; Al 1.45 2.75 -1.13; O 2.87 1.47 -0.84; Al -0.95 0.37 3.20; Al 2.55 0.32 -2.44; Al -1.81 -2.45 1.89; O -2.73 -2.29 0.41"}, "cell 4": {"from_its_crystal_eV": 7.71, "charge_correction_in_that_eV": 2.85, "film's_bonds_changed": {"broken": {"Al–O": 7}, "made": {"Al–O": 4}}, "neighbours_Å": "O 1.95, O 2.00, O 2.02, O 2.07, O 2.07, O 2.15", "guest's_Bader_charge_e": 2.04, "cell's_moment_μB": 2.0, "guest's_Hirshfeld_moment_μB": 1.46, "highest_filled_level": {"over_the_film's_valence_edge_eV": -0.55, "share_on_the_guest": 0.67}, "lowest_empty_level": {"over_the_film's_valence_edge_eV": 0.51, "share_on_the_guest": 0.66}}}}}, "doubts": ["Some of these results are doubtful; see the notes after them."], "notes_on_the_results": {"doubts": ["At charge 0, the cells' sites rank quite differently in PBEsol than in r²SCAN, so the mean there is probably too high, and its levels unsure.", "At charge +2, the cells' sites rank quite differently in PBEsol than in r²SCAN, so the mean there is probably too high, and its levels unsure.", "At charge +3, the cells' sites rank quite differently in PBEsol than in r²SCAN, so the mean there is probably too high, and its levels unsure.", "At charge +4, the cells' sites rank quite differently in PBEsol than in r²SCAN, so the mean there is probably too high, and its levels unsure."]}, "run_times": ["the guest's starting places, by geometry alone, 4 runs: 6 to 7 s each on 4 vCPUs (AMD EPYC 9755).", "relaxations with a learned potential, and not DFT, 48 runs (111 atoms): 6 to 17 s each on one shared H100.", "relaxations at each charge, in r²SCAN at the searches' cutoff, in our DFT code, 4 runs (111 atoms): 260 to 317 s each on one H100.", "relaxations at each charge, in r²SCAN at the searches' cutoff, in our DFT code, 26 runs (111 atoms): 371 to 2,391 s each on 4 vCPUs (AMD EPYC 9755).", "relaxations of the film with the guest taken out, in r²SCAN at the searches' cutoff, in our DFT code, 13 runs (110 atoms): 87 to 739 s each on 4 vCPUs (AMD EPYC 9755).", "single points in r²SCAN, with the search for lower states, in our DFT code, 13 runs (110 atoms): 40 to 291 s each on 8 vCPUs (AMD EPYC 9755).", "single points in r²SCAN, then r²SCAN+rVV10, then PBEsol, with the search for lower states, in our DFT code, 28 runs (110 to 111 atoms): 32 to 671 s each on 8 vCPUs (AMD EPYC, AMD EPYC 9755).", "single points in HSE06, then DD-PBE0, with the search for lower states, in our DFT code, 4 runs (110 atoms): 12 to 19 s each on one H200.", "single points in HSE06, then DD-PBE0, with the search for lower states, in our DFT code, 24 runs (111 atoms): 24 to 58 s each on one H100.", "the free atom in r²SCAN, in our DFT code (1 atoms): 30 s on 8 vCPUs (AMD EPYC).", "the free atom in r²SCAN+rVV10, in our DFT code (1 atoms): 38 s on 8 vCPUs (AMD EPYC).", "the free atom in PBEsol, in our DFT code (1 atoms): 22 s on 8 vCPUs (AMD EPYC).", "the free atom in HSE06, in our DFT code (1 atoms): 49 s on 8 vCPUs (AMD EPYC).", "the free atom in DD-PBE0, in our DFT code (1 atoms): 66 s on 8 vCPUs (AMD EPYC 9755).", "the guest's own crystal, relaxed in r²SCAN, in our DFT code (2 atoms): 19 s on 8 vCPUs (AMD EPYC).", "the guest's own crystal, relaxed in r²SCAN+rVV10, in our DFT code (2 atoms): 22 s on 8 vCPUs (AMD EPYC).", "the guest's own crystal, relaxed in PBEsol, in our DFT code (2 atoms): 13 s on 8 vCPUs (AMD EPYC)."]}